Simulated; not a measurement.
{"formula": "Mg3CdCl8", "space_group": "R-3m", "property": "Bader charges", "method": {"name": "r²SCAN+rVV10, with Bader's analysis of the density", "program": "our DFT code", "known_error": "In our tests on over 100 crystals, our DFT code's and VASP's mean charges of an element differed by 0.01 e in the median, and by about 0.3 e at most, in perchlorates, where our DFT code's match a calculation with all the electrons."}, "notes": ["Sites are numbered by element in the order of the structure's list, and are given only where an element's atoms differ by 0.05 e or more.", "A Bader charge is not an oxidation state: in a salt it's usually smaller, and in an alloy it also counts how the atoms share the space.", "Our own script averages the atoms' charges, and gives any maximum of the density on a bond between two like atoms of a non-metal or metalloid to those atoms.", "The remaining notes are on the crystal's structure and ground state.", "The gap of a halide in r²SCAN+rVV10 is typically 25 to 35% too narrow, by our tests."], "values": {"mean_charges_e": {"Mg": 1.74, "Cd": 1.21, "Cl": -0.8}, "charges_of_unlike_sites_e": {"Cl1": -0.87, "Cl2": -0.78}, "mean_basin_volumes_Å3": {"Mg": 5.5, "Cd": 15.4, "Cl": 30.1}}, "structure": {"cell": {"a": 7.364, "c": 17.52}, "sites": [["Mg", "9d", 0.5, 0, 0.5], ["Cd", "3b", 0, 0, 0.5], ["Cl", "6c", 0, 0, 0.2446], ["Cl", "18h", 0.1601, 0.8399, 0.0873]], "relaxed_in": "r²SCAN+rVV10", "starting_structure": "a calculated one from the Alexandria database"}, "ground_state": {"method": "r²SCAN+rVV10", "program": "our DFT code", "energy_above_hull_meV_per_atom": 8, "magnetic_order": "none"}, "notes_on_the_results": {"notes": ["The remaining notes are on the crystal's structure and ground state.", "The crystal's relaxation began in space group C2/m with 12 atoms in the primitive cell, and ended within 0.03 Å of the higher symmetry of space group R-3m."]}, "run_times": {"this_property": ["Our DFT code, r²SCAN+rVV10 single point with Bader charges (12 atoms, 5×5×5 k-mesh): 12 s on 16 vCPUs (Intel Xeon)."]}}